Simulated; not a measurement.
{"formula": "PuO2(SeO3)", "space_group": "P2_1/m", "property": "magnetic ground state among collinear orders", "method": {"name": "r²SCAN+rVV10", "program": "dft", "known_error": "On compounds of Ce, Yb and the actinides in our tests, it told rightly whether a magnet has a net moment or is an antiferromagnet in 29 of 41, and gave moments to 30 of 43 that have no magnetic order."}, "notes": ["The moments are spins alone, and a site's is that within a sphere whose radius is about 0.4 of its atom's shortest bond.", "A label such as O2 counts that element's sites, in the structure's order.", "The values with spin–orbit coupling rest on a further run, with no atom moved and the spins started along c. All the others leave it out. A small change in an actinide's spin doesn't show that the coupling matters little.", "A partly filled 5f shell has several states in r²SCAN, and a calculation can end in one that is up to 0.1 eV per atom above the lowest, with another gap and another ranking of the magnetic orders.", "The moments on plutonium are the spins alone, without the orbital moment, which opposes the spin and is usually as large or larger. The real moments on plutonium, and their order, may be quite different, or they may vanish.", "r²SCAN puts the filled 5f levels of plutonium too high and the empty ones too low, so the real gap may be much wider than r²SCAN's, as it was by 1.5 to 2 eV in our tests of three dioxides."], "caution": "Some of these results are doubtful; see the notes after them.", "structure": {"cell": {"a": 4.245, "b": 9.157, "c": 5.276, "beta": 88.74}, "sites": [["Pu", "2a", 0, 0, 0], ["Se", "2e", 0.4277, 0.25, 0.6755], ["O", "2e", 1.0427, 0.25, 0.7809], ["O", "4f", -0.0193, 0.0943, 0.2862], ["O", "4f", 0.517, 0.1028, 0.8597]], "relaxed_in": "r²SCAN+rVV10", "starting_structure": "a guess, made by putting other elements into another crystal's structure, and relaxing or resizing it with learned potentials"}, "values": {"magnetic_order": "ferromagnetic", "kind_of_order_is_decided_in_this_method": false, "net_moment_μB_per_formula_unit": 2.0, "magnetisation_T": 0.23, "site_moments_μB": {"Pu": 1.63, "O2": -0.11}, "with_spin_orbit": {"sizes_of_spin_moments_μB": {"Pu": 1.55}, "net_spin_moment_μB_per_formula_unit": 1.91}, "without_it_on_the_same_k_points": {"sizes_of_spin_moments_μB": {"Pu": 1.63}, "net_spin_moment_μB_per_formula_unit": 2.0}, "list_of_orders": [{"order": "spins opposed in none of the Pu–Pu pairs at 4.25 Å, all at 4.58 Å and all at 5.28 Å", "energy_meV_per_magnetic_atom": 0.0}, {"order": "parallel spins", "energy_meV_per_magnetic_atom": 0}, {"order": "spins opposed in none of the Pu–Pu pairs at 4.25 Å, half at 4.58 Å and all at 5.28 Å", "energy_meV_per_magnetic_atom": 0.0}, {"order": "spins opposed in none of the Pu–Pu pairs at 4.25 Å, half at 4.58 Å and none at 5.28 Å", "energy_meV_per_magnetic_atom": 0.1}, {"order": "spins opposed in all of the Pu–Pu pairs at 4.25 Å, none at 4.58 Å and all at 5.28 Å", "energy_meV_per_magnetic_atom": 1.1}]}, "ground_state": {"method": "r²SCAN+rVV10", "program": "dft", "energy_above_hull_meV_per_atom": 0}, "notes_on_the_results": {"notes": ["By their coarse meshes of k-points, the list's energies can be several meV off.", "The magnetic order is undecided, since the lowest states are too close to rank with confidence. One of them has opposed spins and no net moment, and the values are for another.", "This is the lowest state found from 19 collinear starts. The list's distances and energies, per Pu, are from rougher runs with fewer k-points, on the structure relaxed from parallel spins. The gap depends on the order: in r²SCAN+rVV10 and on the same k-points, another state, with opposed spins and no net moment, has a gap that is 0.09 eV wider. The list leaves out further states, from +0.1 up."]}}